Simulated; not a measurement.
{"formula": "AgIn4AlSe8", "space_group": "P-42m", "property": "Raman spectrum", "method": {"name": "harmonic modes at Γ, from force constants by displacements in r²SCAN+rVV10, and Born charges and Raman tensors by perturbation theory in r²SCAN, with Placzek's formula for a powder's areas at 532 nm and 300 K, off resonance", "program": "The DFT code, with our own scripts for the modes, their symmetries and their areas", "known_error": "In our tests on 40 insulators, half of 110 measured Raman lines were met within 1.4%, and nine in ten within 7%; the line of largest area was the one that is measured strongest in 8 of 10 crystals (whose spectra we took from memory), and no efficiency was set against a measured one."}, "notes": ["Strongest means of largest area. Widths aren't calculated, and a narrow line may stand taller.", "Only a few kinds of bond are examined in naming a mode's motion, so it may also stretch others.", "Stability away from Γ wasn't calculated.", "The remaining notes are on the crystal's structure and ground state.", "r²SCAN+rVV10 puts Cu's and Ag's filled d levels too high, so such a compound's gap is typically 0.6 to 1.1 eV too narrow, and can close."], "caution": "Some of these results are doubtful; see the notes after them.", "values": {"lines_allowed_by_symmetry": 25, "strongest_line_cm-1": 159, "strongest_line_percent_of_area": 22, "strongest_line_efficiency_1e-9_per_cm_per_sr": 2900, "total_efficiency_1e-9_per_cm_per_sr": 13000, "lines": [{"frequency_cm-1": 33, "symmetry": "E", "area_percent_of_strongest": null, "kinetic_energy_and_motion": "Ag 47%, Se 40%"}, {"frequency_cm-1": 43, "symmetry": "E", "area_percent_of_strongest": null, "kinetic_energy_and_motion": "In 67%, Se 33%"}, {"frequency_cm-1": 45, "symmetry": "B2", "area_percent_of_strongest": null, "kinetic_energy_and_motion": "Ag 66%, Se 31%"}, {"frequency_cm-1": 63, "symmetry": "B1", "area_percent_of_strongest": "<1", "kinetic_energy_and_motion": "In 72%, Se 28%"}, {"frequency_cm-1": 64, "symmetry": "A1", "area_percent_of_strongest": 38, "kinetic_energy_and_motion": "Se 55%, In 45%"}, {"frequency_cm-1": 72, "symmetry": "E", "area_percent_of_strongest": 70, "kinetic_energy_and_motion": "Se 58%, In 35%"}, {"frequency_cm-1": 80, "symmetry": "E", "area_percent_of_strongest": 21, "kinetic_energy_and_motion": "Se 62%, In 37%"}, {"frequency_cm-1": 86, "symmetry": "E", "area_percent_of_strongest": 3, "kinetic_energy_and_motion": "Se 48%, In 44%"}, {"frequency_cm-1": 121, "symmetry": "B2", "area_percent_of_strongest": "<1", "kinetic_energy_and_motion": "Se 87%"}, {"frequency_cm-1": 128, "symmetry": "A1", "area_percent_of_strongest": 46, "kinetic_energy_and_motion": "Se 99%"}, {"frequency_cm-1": 139, "symmetry": "B2", "area_percent_of_strongest": 2, "kinetic_energy_and_motion": "Se 84%"}, {"frequency_cm-1": 140, "symmetry": "E", "area_percent_of_strongest": 37, "kinetic_energy_and_motion": "Se 50%, Ag 39%"}, {"frequency_cm-1": 159, "symmetry": "A1", "area_percent_of_strongest": 100, "kinetic_energy_and_motion": "Se 97%"}, {"frequency_cm-1": 161, "symmetry": "B2", "area_percent_of_strongest": 2, "kinetic_energy_and_motion": "Se 86%"}, {"frequency_cm-1": 173, "symmetry": "E", "area_percent_of_strongest": 14, "kinetic_energy_and_motion": "Se 64%, In 36%; stretches In–Se"}, {"frequency_cm-1": 188, "symmetry": "E", "area_percent_of_strongest": 2, "kinetic_energy_and_motion": "Se 69%, In 31%; stretches In–Se"}, {"frequency_cm-1": 191, "symmetry": "B1", "area_percent_of_strongest": 3, "kinetic_energy_and_motion": "Se 98%; stretches In–Se"}, {"frequency_cm-1": 192, "symmetry": "A1", "area_percent_of_strongest": 74, "kinetic_energy_and_motion": "Se 97%"}, {"frequency_cm-1": 211, "symmetry": "E", "area_percent_of_strongest": "<1", "kinetic_energy_and_motion": "In 50%, Se 49%; stretches In–Se"}, {"frequency_cm-1": 214, "symmetry": "B2", "area_percent_of_strongest": "<1", "kinetic_energy_and_motion": "In 57%, Se 43%; stretches In–Se"}, {"frequency_cm-1": 220, "symmetry": "E", "area_percent_of_strongest": 5, "kinetic_energy_and_motion": "Se 61%, In 38%; stretches In–Se"}, {"frequency_cm-1": 227, "symmetry": "B1", "area_percent_of_strongest": "<1", "kinetic_energy_and_motion": "Se 73%, In 27%; stretches In–Se"}, {"frequency_cm-1": 239, "symmetry": "A1", "area_percent_of_strongest": 36, "kinetic_energy_and_motion": "Se 52%, In 48%; stretches In–Se"}, {"frequency_cm-1": 314, "symmetry": "B2", "area_percent_of_strongest": "<1", "kinetic_energy_and_motion": "Al 82%, Se 18%; stretches Al–Se"}, {"frequency_cm-1": 362, "symmetry": "E", "area_percent_of_strongest": "<1", "kinetic_energy_and_motion": "Al 84%; stretches Al–Se"}], "optical_modes_by_where_symmetry_allows_them": {"Raman": "5A1 + 3B1", "Raman and infrared": "6B2 + 11E", "neither Raman nor infrared": "3A2"}, "mean_electronic_permittivity": 6.91}, "structure": {"cell": {"a": 5.8, "c": 11.512}, "sites": [["Ag", "1a", 0, 0, 0], ["In", "4m", 0, 0.5, 0.2527], ["Al", "1b", 0.5, 0.5, 0.5], ["Se", "4n", 0.2423, 0.2423, 0.3992], ["Se", "4n", 0.2727, 0.2727, 0.8792]], "relaxed_in": "r²SCAN+rVV10", "starting_structure": "a calculated one, made by putting other elements into a structure from the Materials Project or the Crystallography Open Database and relaxing it with the learned potential PET-OMat"}, "ground_state": {"method": "r²SCAN+rVV10", "program": "dft", "energy_above_hull_meV_per_atom": 12, "magnetic_order": "none"}, "notes_on_the_results": {"notes": ["Its lines under 50 cm⁻¹ aren't counted among the strongest, in the shares or in the efficiencies. They lie close to the laser's own line, and their areas go nearly as the inverse square of an unsure frequency. As calculated, and in percent of the strongest line above 50 cm⁻¹, those areas are 15 at 33, under 1 at 43 and 10 at 45 cm⁻¹.", "The line at 192 cm⁻¹ is 74% as strong as the strongest, so the calculation's error could make them change places.", "In the vibration at 159 cm⁻¹, with the largest move of an atom taken as 0.1 Å, the first-order changes of length include +0.06 Å for Al–Se (2.41 Å long), +0.01 to +0.04 Å for In–Se (2.56 to 2.66 Å long, and changing most at 2.66) and −0.07 Å for Ag–Se (2.63 Å long).", "For the three strongest lines above 50 cm⁻¹, the sites with at least 15% of the kinetic energy are: Se1 (63%) and Se2 (33%) in the A1 line at 159 cm⁻¹; Se1 (66%) and Se2 (31%) in the A1 line at 192 cm⁻¹; In (35%), Se2 (31%) and Se1 (27%) in the E line at 72 cm⁻¹. An element's sites are numbered in the structure's order.", "With a least direct gap of only 0.94 eV in r²SCAN+rVV10, the Raman strengths are rough, and in our test a gap of 1.2 eV gave ZnO the wrong strongest line. They grow fast as a gap narrows, so any error in the gap shows in them, and a laser of 2.33 eV that is near the real gap, or above it, gives other strengths, by resonance.", "Polar modes are given at their transverse frequencies, with only the Raman area that is scattered within about 15 cm⁻¹ of those. Their longitudinal and oblique waves scatter at other frequencies, up to 370 cm⁻¹, and are left out of the lines, the total and the shares."]}, "run_times": {"this_property": ["r²SCAN+rVV10 finite-difference Γ-point phonons with their ground state (14 atoms, 64 k-points): 1.9 min on 16 vCPUs (AMD EPYC).", "r²SCAN DFPT permittivity and Born charges with their ground state (14 atoms, 64 k-points, 216-point k-mesh for the density and further k-points of its own for the field's response): 2.0 min on 16 vCPUs (AMD EPYC).", "r²SCAN DFPT Raman tensors and χ⁽²⁾ with their ground state (14 atoms, 32 k-points, 600-point k-mesh for the density and further k-points of its own for the field's response): 8.2 min on 16 vCPUs (AMD EPYC).", "Together these used 3.2 vCPU-hours."]}}